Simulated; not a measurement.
{"formula": "C6H12N2S2", "space_group": "P2_1/c", "property": "lattice thermal conductivity", "of": {"temperature_K": 600}, "method": {"name": "the phonons' Boltzmann equation with three-phonon, four-phonon and isotope scattering, and wave-like tunnelling between branches, on forces from r²SCAN+rVV10", "program": "The DFT code, phono3py 4.13 and FourPhonon 1.3, with our own scripts for the force constants", "known_error": "In our tests near 300 K, some in PBEsol, crystals that were too anharmonic for this method or had imaginary modes came out at 0.3 to 4 times the measured value."}, "notes": ["An element's sites are numbered in the order in which the structure lists them.", "Wavevectors q are in the reciprocal axes of the conventional cell.", "The remaining notes are on the crystal's structure and ground state.", "In a crystal of molecules, the gap in r²SCAN+rVV10 was typically 35 to 45% narrower than by G₀W₀ in our tests."], "caution": "Some of these results are doubtful; see the notes after them.", "values": {"conductivity_W_per_m_K": null}, "structure": {"cell": {"a": 9.479, "b": 4.847, "c": 10.156, "beta": 123.11}, "sites": [["C", "4e", 0.0391, 0.1056, 0.0662], ["C", "4e", 0.2405, 0.6196, 0.8036], ["C", "4e", 0.3609, 0.09, 0.3035], ["H", "4e", 0.0422, 0.7128, 0.9695], ["H", "4e", 0.0599, 0.1571, 0.2724], ["H", "4e", 0.2433, 0.6889, 0.248], ["H", "4e", 0.2728, 0.6673, 0.9221], ["H", "4e", 0.3859, 0.2617, 0.3834], ["H", "4e", 0.48, -0.0019, 0.3333], ["N", "4e", 0.071, 0.5016, 0.712], ["S", "4e", 0.2488, 0.2096, 0.1013]], "relaxed_in": "r²SCAN+rVV10", "starting_structure": "a measured one from the Crystallography Open Database"}, "ground_state": {"method": "r²SCAN+rVV10", "program": "dft", "energy_above_hull_meV_per_atom": 147, "magnetic_order": "none"}, "notes_on_the_results": {"notes": ["The conductivity isn't settled, since the calculation gives its phonons a mean width of 18.6% of their frequencies, counting none as over 100%, which is too wide for the method, whose limit is 8%. That width may be the method's error, since the crystal has stiff bonds, with phonons up to 3345 cm⁻¹, and where such bonds swing, as in a molecular ion, this method can overstate four-phonon scattering. Without four-phonon scattering, whose calculated rates are unsure once they are so high, the mean width would be 3.2%. The fitted force constants give no imaginary phonon.", "Much of the heat would pass by tunnelling between modes, which this method overestimates in a crystal of weakly bound layers, chains or molecules. The solution itself came to 2.28 W/(m K), as a mean over directions. That and the figures below may be far off, and count as no values. In our tests, crystals that were too anharmonic mostly came out at 0.4 to 0.9 times their measured conductivities, but CuI at 4 times. The force constants were fitted to the forces in 70 randomly displaced supercells, with Born charges found by perturbation theory with r²SCAN.", "By direction, the solution came to 1.95 W/(m K) along a, 2.51 along b and 2.44 along c, and its principal values are 1.87, 2.47 and 2.51. The lowest lies 12° from the normal to b and c. The lowest isn't settled, since much of it is tunnelling between modes, which this method overestimates across weakly bound layers or chains. The middle principal value, 2.47, may be too high, since 91% of it is tunnelling between modes, which this method overestimates across weakly bound chains or molecules.", "The heat capacity is 2.70 MJ/(m³ K). In displacements as large as classical thermal motion's, the cubic forces are 17% of the harmonic ones. The strongest bonds set that figure, which says little of a loosely held atom. Over all the modes, most of which carry little heat, the phonons' widths are on average 18.6% of their frequencies, and would be 3.2% without four-phonon scattering. Four-phonon collisions make 38% of the scattering of those that carry the heat.", "Half of the heat is carried by phonons below 39 cm⁻¹, and nine tenths below 86, in a spectrum that reaches 3345 and whose widest gap runs from 1518 to 3010. Half is carried by free paths of over 3.0 nm, in modes that hold 0.45% of the heat capacity. Half is carried by phonons that are faster than 2.0 km/s, and half by those that live longer than 1.5 ps. These medians follow whichever modes still carry the heat, so more scattering can raise them.", "By frequency, in steps of 20 cm⁻¹ from zero, the shares of the heat are 8, 43, 28, 8, 4, 1, 1, 1 and 1%, with 5% above 180. By branch, counted from the lowest at each wavevector, the first 6 carry 24, 30, 26, 2, 3 and 2%, and the other 126 together 14%.", "These are the 8 modes with the largest shares of the heat on this mesh of 105 wavevectors, each with its number of equivalent wavevectors, its frequency, speed and lifetime, and their joint share: branch 3 at q = (2/15, 0, −1/3), ×2, 48 cm⁻¹, 3.6 km/s, 2.2 ps, 7.3%; branch 3 at q = (1/5, 0, 0), ×2, 35 cm⁻¹, 3.8 km/s, 2.2 ps, 5.4%; branch 3 at q = (0, 1/7, 0), ×2, 37 cm⁻¹, 3.5 km/s, 2.1 ps, 5.1%; branch 2 at q = (1/5, 0, 0), ×2, 18 cm⁻¹, 2.0 km/s, 5.8 ps, 3.8%; branch 2 at q = (2/15, 0, −1/3), ×2, 29 cm⁻¹, 2.5 km/s, 2.2 ps, 3.6%; branch 2 at q = (1/5, 1/7, 0), ×4, 34 cm⁻¹, 2.4 km/s, 1.8 ps, 3.6%; branch 2 at q = (0, 1/7, 0), ×2, 27 cm⁻¹, 2.7 km/s, 2.3 ps, 3.5%; branch 1 at q = (2/15, 1/7, −1/3), ×4, 29 cm⁻¹, 2.1 km/s, 2.0 ps, 3.4%. The modes nearest Γ also stand for the longer waves that the mesh misses, so their shares, and those of the lowest frequencies, depend on the mesh. The four-phonon rates are sampled at random, so the lifetime and share of a mode that is scattered mostly that way can be far off.", "It would be 8% higher without four-phonon scattering, the same with one isotope of each element, and the same by relaxation times. Tunnelling between modes gives 92% of it, or 2.1 W/(m K), which is left out of the shares of the heat above. In grains of 100 nm, whose walls scatter every phonon, it is 2.27 W/(m K), or 100% as much. That includes 2.1 W/(m K) of tunnelling, which was calculated again with the walls' scattering added to the modes' widths. Of the heat in those grains, tunnelling aside, half is carried below 39 cm⁻¹ and nine tenths below 89, and the lowest three branches carry 78%. Tunnelling isn't calculated again for the mean values without four-phonon scattering and with one isotope of each element, but is held at 2.1 W/(m K).", "By the fitted force constants, the lowest optical mode at Γ is 62 cm⁻¹, moving the atoms mostly along b, with 61% of its kinetic energy on S and 31% on C (20% on C3); and the lowest mode of the waves that double the cell, at q = (1/2, 0, 0), is 32 cm⁻¹, moving the atoms mostly along c, with 39% of its kinetic energy on S, 39% on C (14% on C1 and 13% on C2) and 16% on N. Under 40 cm⁻¹ the fit can be off by tens of cm⁻¹, and can hide a weak instability. A mode can be low because its atoms are heavy, so these shares needn't show which atom is held most loosely.", "At 600 K its phonons are strongly damped. Heat then also shifts their frequencies, which is left out, and can change the value by a third or more. The widths and the four-phonon share may be too high, and the conductivity too low, since the crystal has stiff bonds, with phonons up to 3345 cm⁻¹, and where such bonds swing, as in a molecular ion, this method can overstate four-phonon scattering. Hydrogen's zero-point motion is large, and its effect on the force constants is left out. In our test, r²SCAN gave LiH 1.5 times its measured conductivity, and NaH 3 times a pressed pellet's.", "In its harmonic spectrum, by frozen waves, a mode at Γ or on the zone's boundary is too soft, beside the calculation's noise, to be sure of its frequency or that it's real.", "The remaining notes are on the crystal's structure and ground state.", "Its volume ends 6% smaller than in the measured structure from which it began. The calculation leaves out thermal and zero-point expansion.", "Another structure of this formula, in space group C2/c, made of separate C₆H₁₀N₂ and SH groups, lies 16 meV per atom below the crystal."]}, "run_times": {"this_property": ["Drawing of randomly displaced supercells: 9 s on 4 vCPUs (AMD EPYC).", "r²SCAN+rVV10 single point, 74 runs: from 6 s (132 atoms, 4 k-points) to 41 s (220 atoms, 2 k-points) on 16 vCPUs, summing to 14 min.", "r²SCAN DFPT permittivity and Born charges with their ground state (44 atoms, 32 k-points, further k-points of its own for the field's response): 24 s on 16 vCPUs (AMD EPYC).", "phono3py and FourPhonon, phonon Boltzmann transport with three-phonon scattering and randomly sampled four-phonon processes, after a fit of force constants to given forces (44 atoms, 105 three-phonon q-points): 19 min on 16 vCPUs (AMD EPYC).", "Together these used 8.9 vCPU-hours."]}}